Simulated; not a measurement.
{"formula": "Hf2InC", "space_group": "R3m", "property": "plasma frequency and Fermi velocity", "method": {"name": "r²SCAN", "program": "The DFT code and BoltzTraP2 26.3.1", "known_error": "In our tests on 28 metals, its plasma frequencies missed the measured ones by 13% in the median and were mostly too high, most of all in the magnets Fe and FeSn, at 1.7 and 2.6 times the measured."}, "notes": ["BoltzTraP2 interpolated the bands from 319 irreducible k-points. The sums over the Fermi surface are at 300 K, without spin–orbit coupling. The plasma frequency is Drude's, unscreened. All electrons are taken to have one mean free path λ, which isn't calculated. Correlations that make electrons heavier are left out."], "caution": "The crystal's structure or ground state is in some doubt; see the notes after the results.", "structure": {"cell": {"a": 3.306, "c": 22.325}, "sites": [["Hf", "3a", 0, 0, 0], ["Hf", "3a", 0, 0, 0.2238], ["In", "3a", 0, 0, 0.4455], ["C", "3a", 0, 0, 0.6133]], "relaxed_in": "r²SCAN", "starting_structure": "a calculated one from the Alexandria database"}, "values": {"plasma_frequency_eV": 3.96, "rms_fermi_velocity_1e5_m_per_s": 7.2, "resistivity_times_mean_free_path_1e-16_ohm_m2": 23.2, "lowest_plasma_frequency_eV": 1.37, "highest_plasma_frequency_eV": 4.75, "resistivity_times_mean_free_path_along_best_axis_1e-16_ohm_m2": 16.1, "resistivity_times_mean_free_path_along_worst_axis_1e-16_ohm_m2": 185}, "ground_state": {"method": "r²SCAN", "program": "dft", "energy_above_hull_meV_per_atom": 29, "magnetic_order": "none"}, "notes_on_the_results": {"notes": ["The plasma frequency is 4.75 eV in the ab plane and 1.37 along c, with a root mean square of 3.96. On their own k-mesh, these sums have 0.20 states per eV and atom at the Fermi level.", "The resistivity times λ is 16.1 × 10⁻¹⁶ Ω m² in the ab plane and 185 along c, with a harmonic mean of 23.2.", "The remaining notes are on the crystal's structure and ground state.", "The crystal lies 29 meV per atom above another structure of this formula, one from the Materials Project in space group P6_3/mmc."]}, "run_times": {"this_property": ["r²SCAN single point with band energies, 3 runs (4 atoms, 722 k-points): from 18 s (bands at 132 k-points) to 37 s (bands at 320 k-points) on 4 vCPUs (Intel Xeon), summing to 82 s.", "BoltzTraP2, band interpolation and Boltzmann transport, 2 runs (4 atoms, 3 bands): 5 s (132 irreducible k-points) and 5 s (319 irreducible k-points) on 4 vCPUs (AMD EPYC).", "Together these used 6.1 vCPU-minutes."]}}